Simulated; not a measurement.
{"conductor": "Mo (bcc)", "space_group": "Im-3m (229)", "shape": "a free-standing (110) film", "atoms_in_the_bare_cut's_repeat": "Mo8", "cover_on_the_upper_face": "N", "nominal_thickness_nm_at_r²SCAN's_lattice": 1.78, "series": ["The (110) films of Mo (bcc), with N on the upper face", "Covers on the 1.78 nm (110) film of Mo (bcc)"], "about": "The ballistic conductance counts the channels that are open along the current, with the atoms at rest. It's the most that this perfect periodic structure could pass, with ideal contacts, and isn't a resistivity: a real line conducts far less once it's longer than a mean free path, and roughness can scatter its surface's states most.", "method": "Plane-wave PAW DFT in VASP, in r²SCAN, PBEsol and RPBE, at 450 eV, with the datasets N and Mo_pv, about 13 Å of vacuum and no dipole correction. The structure is r²SCAN's, and in PBEsol and RPBE it's scaled evenly to that method's own bulk volume, without being relaxed again. The self-consistent run, which gives the work function, has a Gaussian smearing of 0.06 eV, and k-points that span 60 Å or more. In its fixed potential we took the bands and their slopes at 165 k-points in r²SCAN. Our own script then continued each level linearly across its cell of that mesh, found the chemical potential at 300 K, and averaged the number of open channels over the electrons' energies. The bulk's values are calculated likewise, along the same direction. The nominal thickness is that of a layer that holds the conductor's atoms at the bulk's mean volume for an atom. The adsorption energy is over the bare film and half of a molecule of N2, at 0 K and with no zero-point energy, so a negative one binds. 1 fΩ m² is 10⁻¹⁵ Ω m², and one quantum is 77.5 µS.", "structure_found_by": "It's a flat cut through the crystal. It keeps r²SCAN's bulk lattice along its plane, in the shortest repeat. PBEsol relaxed all its atoms, both as cut and from a shaken start with no symmetry. The shaken one ended no lower, to within 5 meV, so r²SCAN then relaxed the other. Longer repeats and other packings weren't searched, so it needn't be the lowest form, and a real film might reconstruct or break up. One N atom in each 2 of those repeats was then set on the upper face at 6 places in turn, and the whole film was shaken and relaxed in PBEsol. Those ended up to 0.00 eV apart, and r²SCAN relaxed the lowest, in any symmetry that it nearly had and that cost it no energy. Other coverages, other orders and starts beneath the face weren't tried. The cover has one atom in every 2 repeats of the bare film, or 7.1 per nm². It's perfectly ordered, so it changes the bands but scatters nothing. Its atoms lie 3.2 Å apart, in rows that are 4.5 Å apart and run at 55° to [1-1-1] and 0° to [001]. r²SCAN's relaxation has 0.1 eV of smearing, and k-points that span 40 Å or more. With those it also tried a start with parallel moments and one with mixed signs. No moment of 0.1 μB stayed that lowers the cell by 3 meV, so the final runs start with no spin.", "tests": "Our sums gave free electrons' exact conductance within 1% in one, two and three dimensions, but they can miscount at a node or a small gap, usually upwards, unless the mesh there is very fine. Several metals' bulk conductances are within about 1% of those that a second code, our DFT code, gave by another method, and CoSi's and CuAl2's within 3%. A finer mesh moved most tested bulks' by at most about 1%. In seven films, of Cu, Ru, Mo, NiAl, MoP, CoSi and NbAs, a cutoff of 600 eV, 5 Å more vacuum, denser k-points or a finer mesh for the bands moved r²SCAN's conductance by at most 1.1%, its excess energy by 0.4% and its work function by 0.03 eV (0.7%). ", "lab_check": "The conductance hasn't been checked against measurements. The work functions missed our check, on 24 clean faces of ten elements, in films of 1.5 nm or more, against Derry, Kern and Worth's recommended values (as arXiv:1902.07811 quotes them). On average r²SCAN's were 0.28 eV (5.9%) off, PBEsol's 0.20 eV (4.2%) and RPBE's 0.41 eV (8.7%), mostly too low, where our mark was 5%. Their changes between faces were 38 to 43% off, against a mark of 35%, though about 89% had the right sign.", "results": {"r²SCAN": {"ballistic_conductance_along": {"[1-1-1]": {"in_quanta_of_2e2_over_h_per_nm_of_width": 22.8, "per_area_of_the_cross_section_per_fOhm_m2": 0.991, "the_bulk's_per_fOhm_m2": 1.2, "over_the_bulk's": 0.823, "over_the_bare_film's": 0.764, "quanta_with_the_chemical_potential_shifted_by_eV": {"-0.2": 22.2, "-0.1": 22.6, "+0.1": 22.0, "+0.2": 23.1}, "conductivity_over_the_bulk's_if_all_states_had_one_lifetime": 0.621}, "[001]": {"in_quanta_of_2e2_over_h_per_nm_of_width": 20.2, "per_area_of_the_cross_section_per_fOhm_m2": 0.877, "the_bulk's_per_fOhm_m2": 1.23, "over_the_bulk's": 0.712, "over_the_bare_film's": 0.654, "quanta_with_the_chemical_potential_shifted_by_eV": {"-0.2": 21.1, "-0.1": 20.6, "+0.1": 19.4, "+0.2": 20.5}, "conductivity_over_the_bulk's_if_all_states_had_one_lifetime": 0.545}}, "density_of_states_at_the_chemical_potential_per_eV_and_atom_of_the_conductor": 0.604, "the_bulk's_density_of_states": 0.543, "mean_of_the_two_faces'_work_functions_eV": 5.06, "adsorption_energy_eV_per_atom": -1.65}, "PBEsol": {"lengths_scaled_by": 0.992, "ballistic_conductance_along": {"[1-1-1]": {"in_quanta_of_2e2_over_h_per_nm_of_width": 23.9, "per_area_of_the_cross_section_per_fOhm_m2": 1.05, "the_bulk's_per_fOhm_m2": 1.29, "over_the_bulk's": 0.809, "over_the_bare_film's": 0.756, "quanta_with_the_chemical_potential_shifted_by_eV": {"-0.2": 23.4, "-0.1": 23.7, "+0.1": 23.2, "+0.2": 24.9}, "conductivity_over_the_bulk's_if_all_states_had_one_lifetime": 0.601}, "[001]": {"in_quanta_of_2e2_over_h_per_nm_of_width": 21.3, "per_area_of_the_cross_section_per_fOhm_m2": 0.933, "the_bulk's_per_fOhm_m2": 1.31, "over_the_bulk's": 0.711, "over_the_bare_film's": 0.662, "quanta_with_the_chemical_potential_shifted_by_eV": {"-0.2": 22.3, "-0.1": 21.7, "+0.1": 20.4, "+0.2": 22.2}, "conductivity_over_the_bulk's_if_all_states_had_one_lifetime": 0.546}}, "density_of_states_at_the_chemical_potential_per_eV_and_atom_of_the_conductor": 0.65, "the_bulk's_density_of_states": 0.584, "mean_of_the_two_faces'_work_functions_eV": 5.11, "adsorption_energy_eV_per_atom": -1.72}, "RPBE": {"lengths_scaled_by": 1.0062, "ballistic_conductance_along": {"[1-1-1]": {"in_quanta_of_2e2_over_h_per_nm_of_width": 23.2, "per_area_of_the_cross_section_per_fOhm_m2": 1.0, "the_bulk's_per_fOhm_m2": 1.22, "over_the_bulk's": 0.818, "over_the_bare_film's": 0.758, "quanta_with_the_chemical_potential_shifted_by_eV": {"-0.2": 22.5, "-0.1": 22.6, "+0.1": 22.6, "+0.2": 24.3}, "conductivity_over_the_bulk's_if_all_states_had_one_lifetime": 0.608}, "[001]": {"in_quanta_of_2e2_over_h_per_nm_of_width": 21.1, "per_area_of_the_cross_section_per_fOhm_m2": 0.909, "the_bulk's_per_fOhm_m2": 1.25, "over_the_bulk's": 0.729, "over_the_bare_film's": 0.676, "quanta_with_the_chemical_potential_shifted_by_eV": {"-0.2": 21.4, "-0.1": 21.2, "+0.1": 20.3, "+0.2": 21.8}, "conductivity_over_the_bulk's_if_all_states_had_one_lifetime": 0.56}}, "density_of_states_at_the_chemical_potential_per_eV_and_atom_of_the_conductor": 0.674, "the_bulk's_density_of_states": 0.602, "mean_of_the_two_faces'_work_functions_eV": 4.87, "adsorption_energy_eV_per_atom": -1.23}}, "agreement_on_the_conductance_per_area": {"[1-1-1]": {"range_across_methods_as_percent_of_their_mean": 5, "it_is": "below the bulk's in every method"}, "[001]": {"range_across_methods_as_percent_of_their_mean": 6, "it_is": "below the bulk's in every method"}}, "inside_the_film": {"about": "In r²SCAN. The shares of the conductance along [1-1-1] weigh each state by its projections on the atoms' spheres, which favour d orbitals.", "layers": 8, "spacings_of_the_top_layers_in_the_bulk_and_here_A": [[2.23, 2.229], [2.23, 2.236], [2.23, 2.23]], "the_cover": {"atoms_per_nm2": 7.1, "height_over_the_conductor's_highest_atom_A": 1.02, "bonds_within_1.25_times_its_shortest_A": {"Mo": [1.95, 1.95, 2.07]}, "percent_of_the_conductance": 1.1}, "percent_of_the_conductance_by_layer_from_the_top": [["Mo2", 14.1], ["Mo2", 9.6], ["Mo2", 9.6], ["Mo2", 10.5], ["Mo2", 11.4], ["Mo2", 11.5], ["Mo2", 11.1], ["Mo2", 21.1]]}, "structure_in_r²SCAN": {"repeat_A": [[1.821, 2.5753, 0.0], [-3.642, 2.5753, 0.0]], "currents'_directions": {"[1-1-1]": [1.0, 0.0, 0.0], "[001]": [0.577, 0.816, 0.0]}, "atoms_A": [["Mo", 0.83, 1.24, 7.613], ["Mo", -0.081, -0.047, 9.749], ["Mo", 0.832, 1.239, 11.981], ["Mo", -0.08, -0.048, 14.231], ["Mo", 0.832, 1.238, 16.446], ["Mo", -0.076, -0.051, 18.695], ["Mo", 0.825, 1.243, 20.884], ["Mo", -0.07, -0.055, 23.243], ["Mo", -0.082, 3.816, 7.625], ["Mo", -0.991, 2.527, 9.738], ["Mo", -0.08, 3.815, 11.996], ["Mo", -0.989, 2.526, 14.215], ["Mo", -0.079, 3.814, 16.462], ["Mo", -0.984, 2.523, 18.673], ["Mo", -0.077, 3.813, 20.956], ["Mo", -1.016, 2.545, 23.056], ["N", 1.253, 0.941, 24.268]]}, "run_times": ["r²SCAN relaxation of a bulk crystal, in VASP, 2 runs (1 atoms): 13 to 24 s each on 16 vCPUs (AMD EPYC).", "r²SCAN bands of a bulk crystal, in VASP (1 atoms): 185 s on 16 vCPUs (AMD EPYC).", "PBEsol relaxation of a bulk crystal, in VASP, 2 runs (1 atoms): 6 to 12 s each on 16 vCPUs (AMD EPYC).", "PBEsol bands of a bulk crystal, in VASP (1 atoms): 104 s on 16 vCPUs (AMD EPYC).", "RPBE relaxation of a bulk crystal, in VASP, 2 runs (1 atoms): 9 to 10 s each on 16 vCPUs (AMD EPYC).", "RPBE bands of a bulk crystal, in VASP (1 atoms): 79 s on 16 vCPUs (AMD EPYC).", "PBEsol relaxation of a film, in VASP, 9 runs (8 to 17 atoms): 176 to 4,610 s each on 16 vCPUs (AMD EPYC, Intel Xeon).", "r²SCAN relaxation of a film, in VASP, 2 runs (8 to 17 atoms): 647 to 2,682 s each on 16 vCPUs (Intel Xeon).", "r²SCAN single point of a film, in VASP, 5 runs (8 to 17 atoms): 338 to 2,264 s each on 16 vCPUs (AMD EPYC, Intel Xeon).", "r²SCAN bands of a film, in VASP, 2 runs (8 to 17 atoms): 948 to 3,394 s each on 16 vCPUs (Intel Xeon).", "r²SCAN single point of a bulk crystal, in VASP (1 atoms): 61 s on 16 vCPUs (AMD EPYC).", "PBEsol bands of a film, in VASP, 2 runs (8 to 17 atoms): 499 to 1,940 s each on 16 vCPUs (AMD EPYC).", "PBEsol single point of a bulk crystal, in VASP (1 atoms): 27 s on 16 vCPUs (AMD EPYC).", "RPBE bands of a film, in VASP, 2 runs (8 to 17 atoms): 478 to 2,018 s each on 16 vCPUs (AMD EPYC, Intel Xeon).", "RPBE single point of a bulk crystal, in VASP (1 atoms): 32 s on 16 vCPUs (AMD EPYC).", "PBEsol relaxation of a film, in VASP, which ended unfinished (17 atoms): 4,823 s on 16 vCPUs (AMD EPYC).", "r²SCAN relaxation of a molecule, in VASP, 2 runs (2 atoms): 21 to 35 s each on 16 vCPUs (AMD EPYC).", "r²SCAN single point of a molecule, in VASP (2 atoms): 20 s on 16 vCPUs (AMD EPYC).", "PBEsol single point of a film, in VASP (8 atoms): 159 s on 16 vCPUs (Intel Xeon).", "PBEsol relaxation of a molecule, in VASP, 2 runs (2 atoms): 8 to 25 s each on 16 vCPUs (AMD EPYC, Intel Xeon).", "PBEsol single point of a molecule, in VASP (2 atoms): 11 s on 16 vCPUs (AMD EPYC).", "RPBE single point of a film, in VASP (8 atoms): 243 s on 16 vCPUs (Intel Xeon).", "RPBE relaxation of a molecule, in VASP, 2 runs (2 atoms): 7 to 18 s each on 16 vCPUs (AMD EPYC, Intel Xeon).", "RPBE single point of a molecule, in VASP (2 atoms): 19 s on 16 vCPUs (AMD EPYC)."]}